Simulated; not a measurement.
{"formula": "Sn3F8", "space_group": "P2_1/c", "property": "electric field gradients and quadrupole couplings", "method": {"name": "r²SCAN+rVV10", "program": "dft", "known_error": "In our tests on 74 crystals, 83 quadrupole couplings of various elements lay typically 10% from the measured ones, and within 25% four times in five, though small ones can be far off."}, "notes": ["The gradients are for atoms at rest. Vzz is the tensor's principal value of largest size. A site's number counts its element's sites in the structure's order.", "Spin–orbit coupling is left out, which can move the gradients at and beside Sn. In our tests it moved some heavy elements' by next to nothing, and Bi's in Bi₂Se₃ by over half.", "The remaining notes are on the crystal's structure and ground state.", "The gap of a halide in r²SCAN+rVV10 is typically 25 to 35% too narrow, by our tests."], "structure": {"cell": {"a": 5.044, "b": 5.278, "c": 13.371, "beta": 112.07}, "sites": [["Sn", "2a", 0, 0, 0], ["Sn", "4e", 0.3165, 0.0501, 0.3326], ["F", "4e", 0.086, 0.1115, 0.753], ["F", "4e", 0.1114, 0.1813, 0.4458], ["F", "4e", 0.2696, 0.6917, 0.4551], ["F", "4e", 0.3052, 0.0408, 0.1441]], "relaxed_in": "r²SCAN+rVV10", "starting_structure": "a calculated one from the Materials Project"}, "values": {"sites": {"Sn1": {"Vzz_1e21_V_per_m2": 5.69, "asymmetry": 0.53}, "Sn2": {"Vzz_1e21_V_per_m2": -19.4, "asymmetry": 0.12}, "F1": {"Vzz_1e21_V_per_m2": 11.2, "asymmetry": 0.25, "Vzz_axis": "at 15° to its shortest bond (to Sn)"}, "F2": {"Vzz_1e21_V_per_m2": 12.6, "asymmetry": 0.13, "Vzz_axis": "at 13° to its shortest bond (to Sn)"}, "F3": {"Vzz_1e21_V_per_m2": 13.0, "asymmetry": 0.1, "Vzz_axis": "towards a neighbouring Sn"}, "F4": {"Vzz_1e21_V_per_m2": 11.6, "asymmetry": 0.07, "Vzz_axis": "towards a neighbouring Sn"}}}, "ground_state": {"method": "r²SCAN+rVV10", "program": "dft", "energy_above_hull_meV_per_atom": 0, "magnetic_order": "none"}, "notes_on_the_results": {"notes": ["By Löwdin's projections, F2's p orbital along the axis of Vzz holds 1.75 electrons, and the two across it 1.94 each on average; F3's p orbital along the axis of Vzz holds 1.75 electrons, and the two across it 1.94 each on average; F4's p orbital along the axis of Vzz holds 1.76 electrons, and the two across it 1.93 each on average. These counts move charge from anions to cations, so they compare only between sites with like neighbours, and to about 0.03 electron. In our tests an imbalance of under 0.2 electron followed the gradient poorly."]}, "run_times": {"this_property": ["r²SCAN+rVV10 single point with electric field gradients (22 atoms, 120 k-points): 15 s on 16 vCPUs (AMD EPYC).", "r²SCAN+rVV10 single point (22 atoms, 120 k-points): 16 s on 16 vCPUs (AMD EPYC).", "Together these used 8.3 vCPU-minutes."]}}